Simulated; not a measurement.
{"formula": "CuMnSnS4", "space_group": "Imma", "property": "electric field gradients and quadrupole couplings", "method": {"name": "r²SCAN", "program": "dft", "known_error": "In our tests on 74 crystals, none a known magnet or with a U, 83 quadrupole couplings lay typically 10% from the measured ones, but small ones can be far off, and in four salts with nearly degenerate d orbitals Fe's Mössbauer splittings were mostly 1.6 to 3 times too large."}, "notes": ["Spin–orbit coupling is left out, which can move the gradients at and beside Sn. In our tests it moved some heavy elements' by next to nothing, and Bi's in Bi₂Se₃ by over half.", "The gradients are those of the magnetic state, whose order, uneven filling of the orbitals or slight distortion can give a site a gradient or an asymmetry that the structure's symmetry forbids.", "The remaining notes are on the crystal's structure and ground state.", "Without a U, r²SCAN can turn an insulating sulfide or selenide with moments into a metal, as r²SCAN did GaV₄S₈ in our tests, though most such metals had no gap in HSE06 either.", "r²SCAN can give a metal moments that are too large, or that the real one lacks, and can choose the wrong order."], "caution": "Some of these results are doubtful; see the notes after them.", "structure": {"cell": {"a": 7.166, "b": 7.311, "c": 10.295}, "sites": [["Cu", "4e", 0, 0.25, 0.6369], ["Mn", "4c", 0.25, 0.25, 0.25], ["Sn", "4a", 0, 0, 0], ["S", "8h", 0, 0.0164, 0.248], ["S", "8i", 0.2494, 0.25, 0.4942]], "relaxed_in": "r²SCAN", "starting_structure": "a calculated one from the Alexandria database"}, "values": {"sites": null}, "ground_state": {"method": "r²SCAN", "program": "dft", "energy_above_hull_meV_per_atom": 3, "magnetic_order": "ferromagnetic"}, "notes_on_the_results": {"notes": ["The gradients are for atoms at rest. Vzz is the tensor's principal value of largest size, in 10²¹ V/m², and η its asymmetry. C_Q is the size of eQVzz/h, for ⁶³Cu, which has spin 3/2 and Q = −220 mb (Stone, IAEA, INDC(NDS)-0833, 2021). A site's number counts its element's sites in the structure's order. None is given as a value, since a gradient at Cu didn't settle.", "The gradient at Cu didn't settle, since its Vzz of about −0.23 changes by 0.15 on a coarser mesh of k-points.", "Vzz at other sites: Mn +0.81, Sn −1.50, S1 +3.25, S2 −3.70. Vzz at Mn is unsure, since it changes much with the k-points.", "At another element's site that isn't called unsure, a coarser mesh of k-points may change the gradient by up to a quarter, or by 0.04 × 10²¹ V/m² where it is small."]}, "run_times": {"this_property": ["r²SCAN single point with electric field gradients, 2 runs (14 atoms, spin-polarised): 45 s (7×7×7 k-mesh) and 76 s (9×9×9 k-mesh) on 16 vCPUs (AMD EPYC)."]}}